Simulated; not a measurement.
{"formula": "Ta5Mn4Ni", "space_group": "P4/mmm", "property": "magnetic moments under pressure", "method": {"name": "r²SCAN, from cells of slightly less and more volume with the shape and atoms relaxed, at 0 K", "program": "dft", "known_error": "In our tests of r²SCAN on three strongly magnetic metals, the net moment's fall with pressure was within 12% of the measured one in two of them, but three times too small in YFe₂, and in 29 crystals whose d ln m/d ln V was 1 or more, another meta-GGA found no magnetic order in half, and typically differed by a factor of two in the rest."}, "notes": ["The values leave out spin–orbit coupling.", "The remaining notes are on the crystal's structure and ground state.", "r²SCAN can give a metal moments that are too large, or that the real one lacks, and can choose the wrong order."], "structure": {"cell": {"a": 3.054, "c": 15.179}, "sites": [["Ta", "1a", 0, 0, 0], ["Ta", "2g", 0, 0, 0.2], ["Ta", "2g", 0, 0, 0.3989], ["Mn", "2h", 0.5, 0.5, 0.1001], ["Mn", "2h", 0.5, 0.5, 0.3012], ["Ni", "1d", 0.5, 0.5, 0.5]], "relaxed_in": "r²SCAN", "starting_structure": "a calculated one from the Alexandria database"}, "values": {"log_moment_slope_with_log_volume": 2.33, "hydrostatic_bulk_modulus_GPa": 245}, "ground_state": {"method": "r²SCAN", "program": "dft", "energy_above_hull_meV_per_atom": 60, "magnetic_order": "antiferromagnetic"}, "notes_on_the_results": {"notes": ["With 2% less and more volume (steps of 0.02 in ln V), and the shape and atoms relaxed, in the same magnetic order, the pressure changes by +5.10 and −4.71 GPa, which is a bulk modulus of 245 GPa. Each 1% of volume changes a by 0.32% and c by 0.35%.", "The integral of the spin density's size, which is 0.11 μB per atom, changes by −4.86% when squeezed and by +4.47% when stretched, so d ln m/d ln V is 2.33."]}, "run_times": {"this_property": ["r²SCAN relaxation in a fixed cell, 5 runs (20 atoms, 324 k-points, spin-polarised): from 53 s (2 steps) to 2.6 min (3 steps) on 16 vCPUs, summing to 7.6 min."]}}